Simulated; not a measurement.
{"formula": "HgSn2Bi2", "space_group": "I4/mmm", "property": "core-level shift in X-ray photoemission", "of": {"line": "Sn 3d", "reference": "white tin, in space group 141"}, "method": {"name": "r²SCAN without spin–orbit coupling, with a core electron lifted to the Fermi level on one atom in a supercell of 45 atoms, and the valence electrons relaxed (ΔSCF). Our own script subtracts the reference crystal's result", "program": "VASP 6.6.1", "known_error": "In our tests on 43 lines of metals it missed the measured shifts by 0.3 eV on average, and Pd's and Pt's in intermetallics were about 0.6 too high."}, "notes": ["A positive shift is a higher binding energy than the reference's. The initial-state part is from the level's depth in the ground state, and the screening part is positive where the hole is screened less well than in the reference. Satellites, vibrations and surfaces are left out.", "The level's depth is from the crystal's own cell, and the screening part from two runs of the supercell with the same settings, with the hole and without. There the hole's atom is a species of its own, and the others may have softer PAW files.", "The reference was calculated at its measured structure."], "values": {"binding_energy_from_the_fermi_level_eV": 485.19, "binding_energy_shift_eV": 0.29, "initial_state_part_eV": 0.24, "screening_part_eV": 0.05, "counted_from": "the Fermi level", "reference_counted_from": "the Fermi level"}, "structure": {"cell": {"a": 5, "c": 13.978}, "sites": [["Hg", "2a", 0, 0, 0], ["Sn", "4d", 0, 0.5, 0.25], ["Bi", "4e", 0, 0, 0.3779]], "relaxed_in": "r²SCAN+rVV10", "starting_structure": "a calculated one from the Alexandria database"}, "ground_state": {"method": "r²SCAN+rVV10", "program": "our DFT code", "energy_above_hull_meV_per_atom": 166, "magnetic_order": "none"}, "run_times": {"this_property": ["VASP, r²SCAN ground state with its core levels, 2 runs: 51 s (2 atoms, 4,320 k-points) and 1.7 min (5 atoms, 512 k-points) on 16 vCPUs (AMD EPYC).", "VASP, r²SCAN ΔSCF core-level binding energy from a ground state and a core-hole run, 2 runs (3×3×3 k-mesh): 2.8 min (32 atoms) and 9.1 min (45 atoms) on 16 vCPUs.", "Together these used 3.9 vCPU-hours.", "Its runs, timed or not, include those on its reference."]}}